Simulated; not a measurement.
{"formula": "Bi12NbO20", "space_group": "I23", "property": "lattice thermal conductivity", "of": {"temperature_K": 300}, "method": {"name": "the phonons' Boltzmann equation with three-phonon, four-phonon and isotope scattering but none by electrons, and wave-like tunnelling between branches, on forces from r²SCAN", "program": "The DFT code, phono3py 4.13 and FourPhonon 1.3, with our own scripts for the force constants", "known_error": "In our test on six metals, against the lattice's part in published calculations that have the electrons' scattering, three came within 15% and three were about 2 to 4 times too high, and four carbides and nitrides that we checked for their high values were 4 to 9 times too high."}, "notes": ["The crystal is taken as perfectly ordered, and any mixing of its elements on one kind of site, as in a solid solution, would usually lower the conductivity, and greatly if their masses differ widely.", "The conductivity is a mean over directions, for the perfect lattice as it is at 0 K, whether or not that survives to this temperature.", "The force constants were fitted to the forces in 44 randomly displaced supercells, without the long-range forces of Born charges, which need a gap.", "In r²SCAN the crystal has no gap, or one of under 0.1 eV. Heat that electrons carry, which is most of a good metal's, is left out, and so is their scattering of phonons. In our test, InAs, InSb and black phosphorus, whose calculated gaps are under 0.1 eV, came within 13% of their measured conductivities. Cu, TiC and θ-TaN came within 15% of the lattice's part in published calculations that have that scattering, but W was 4 times as high. Al was about 2 to 3.5 times as high as published even without it. TiN, HfN, TaC and NbC, which were checked for their high values, were 4 to 9 times as high as published lattice parts.", "The strongest bonds set the cubic forces' share, which says little of a loosely held atom.", "The carriers' medians are weighted by the heat that each mode carries, and that of the free path needn't be the product of the other two. These medians follow whichever modes still carry the heat, so more scattering can raise them.", "Branches are counted from the lowest at each wavevector.", "The phonons' mesh has 125 wavevectors, and a listed mode's share of the heat is that of all its equivalent wavevectors together. The modes nearest Γ also stand for the longer waves that the mesh misses, so their shares, and those of the lowest frequencies, depend on the mesh.", "Tunnelling between branches is in the conductivity, and is left out of the shares of the heat and of the medians.", "The grains' walls are taken to scatter every phonon.", "The heat capacity and the diffusivity too are the vibrations' alone.", "The supercells' electrons are smeared by 0.2 eV, which weakens any anomaly that comes from the Fermi surface.", "Wavevectors q are in the reciprocal axes of the conventional cell.", "The vibrations are calculated without spin–orbit coupling, which can shift them with such heavy atoms."], "caution": "Some of these results are doubtful; see the notes after them.", "structure": {"cell": {"a": 10.313}, "sites": [["Bi", "24f", 0.0211, 0.1768, 0.3246], ["Nb", "2a", 0, 0, 0], ["O", "8c", 0.1914, 0.1914, 0.1914], ["O", "8c", 0.396, 0.396, 0.396], ["O", "24f", 0.0096, 0.366, 0.7463]], "relaxed_in": "r²SCAN", "starting_structure": "a guess, made by putting other elements into another crystal's structure, and relaxing or resizing it with learned potentials"}, "values": {"conductivity_W_per_m_K": 1.0, "isotopically_pure_conductivity_W_per_m_K": 1.0, "conductivity_in_100_nm_grains_W_per_m_K": 0.89, "frequency_below_which_heat_is_carried_in_100_nm_grains_cm-1": {"50%": 28, "90%": 179}, "percent_of_heat_by_the_lowest_three_branches_in_100_nm_grains": 71, "lattice_thermal_diffusivity_mm2_per_s": 0.48, "isochoric_heat_capacity_MJ_per_m3_K": 2.12, "heat_carriers": {"median_free_path_nm": 21, "median_speed_km_per_s": 1.6, "median_lifetime_ps": 12, "percent_of_heat_capacity_that_carries_half_the_heat": 0.34}, "frequency_below_which_heat_is_carried_cm-1": {"50%": 27, "90%": 118}, "percent_of_heat_by_frequency_cm-1": {"0 to 25": 37, "25 to 50": 43, "50 to 75": 4, "75 to 100": 4, "100 to 125": 3, "125 to 150": 1, "150 to 175": 1, "175 to 200": 1, "200 to 225": 1, "225 to 250": 1, "over 250": 5}, "percent_of_heat_by_branch": {"1": 25, "2": 32, "3": 20, "4": 2, "5": 0, "6": 0, "7 to 99": 20}, "modes_that_carry_the_most_heat": [{"branch": 2, "at": "q = (1/5, 1/5, 0)", "equivalent_wavevectors": 12, "frequency_cm-1": 20, "speed_km_per_s": 2.0, "lifetime_ps": 22, "percent_of_heat": 18.3}, {"branch": 3, "at": "q = (1/5, 1/5, 0)", "equivalent_wavevectors": 12, "frequency_cm-1": 28, "speed_km_per_s": 2.6, "lifetime_ps": 13, "percent_of_heat": 17.7}, {"branch": 1, "at": "q = (1/5, 1/5, 0)", "equivalent_wavevectors": 12, "frequency_cm-1": 15, "speed_km_per_s": 1.7, "lifetime_ps": 24, "percent_of_heat": 14.0}, {"branch": 2, "at": "q = (2/5, 1/5, 1/5)", "equivalent_wavevectors": 24, "frequency_cm-1": 29, "speed_km_per_s": 1.5, "lifetime_ps": 9.5, "percent_of_heat": 6.8}, {"branch": 1, "at": "q = (2/5, 1/5, 1/5)", "equivalent_wavevectors": 24, "frequency_cm-1": 26, "speed_km_per_s": 1.2, "lifetime_ps": 11, "percent_of_heat": 5.0}, {"branch": 1, "at": "q = (2/5, 0, 0)", "equivalent_wavevectors": 6, "frequency_cm-1": 20, "speed_km_per_s": 1.4, "lifetime_ps": 15, "percent_of_heat": 2.6}, {"branch": 1, "at": "q = (2/5, 2/5, 0)", "equivalent_wavevectors": 12, "frequency_cm-1": 30, "speed_km_per_s": 1.4, "lifetime_ps": 9.2, "percent_of_heat": 2.5}, {"branch": 2, "at": "q = (2/5, 0, 0)", "equivalent_wavevectors": 6, "frequency_cm-1": 21, "speed_km_per_s": 1.4, "lifetime_ps": 12, "percent_of_heat": 1.9}], "heat_capacity_weighted_anharmonic_linewidth_percent_of_frequency": 4.9, "cubic_forces_at_classical_thermal_displacements_percent_of_harmonic": 18, "four_phonon_percent_of_heat_carrying_phonons_scattering": 11, "tunnelling_percent_of_conductivity": 39}, "ground_state": {"method": "r²SCAN", "program": "dft", "energy_above_hull_meV_per_atom": 31, "magnetic_order": "none"}, "notes_on_the_results": {"notes": ["The conductivity would be 8% higher without four-phonon scattering, and unchanged in the relaxation-time approximation.", "Our own correction for the longest sound waves, which phono3py's mesh samples poorly, gives 14% of the conductivity.", "Tunnelling isn't calculated again for the mean values without four-phonon scattering, with one isotope of each element and in grains, but is held at 0.40 W/(m K).", "By the fitted force constants, the lowest optical mode at Γ is 46 cm⁻¹, with 97% of its kinetic energy on Bi; and the lowest mode of the waves that double the cell, at H, is 30 cm⁻¹, with 93% of its kinetic energy on Bi. Under 40 cm⁻¹ the fit can be off by tens of cm⁻¹, and can hide a weak instability.", "At 300 K its phonons are strongly damped. Heat then also shifts their frequencies, which is left out, and can change the value by a third or more.", "A separate calculation of its harmonic spectrum, by frozen waves, found no imaginary mode at its own wavevectors.", "The remaining notes are on the crystal's structure and ground state.", "The ground state's Fermi level lies about 0.4 eV above a gap of about 2.8 eV, with 1 electron between them for every 33 atoms. A functional without exact exchange, or a high symmetry, can spread out a carrier that the real crystal traps."]}, "run_times": {"this_property": ["Drawing of randomly displaced supercells: 3 s on 4 vCPUs (Intel Xeon).", "r²SCAN single point, 48 runs: from 63 s (99 atoms, 12 k-points) to 3.9 min (165 atoms, 12 k-points) on 16 vCPUs (AMD EPYC), summing to 1.9 h.", "phono3py and FourPhonon, phonon Boltzmann transport with three-phonon scattering and randomly sampled four-phonon processes, after a fit of force constants to given forces (33 atoms, 125 three-phonon q-points): 2.6 min on 16 vCPUs (AMD EPYC).", "Together these used 31 vCPU-hours."]}}